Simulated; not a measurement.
{"formula": "La2CuAu", "space_group": "P2_1/m", "property": "relaxed structure and formation energy", "method": {"name": "r²SCAN", "program": "our DFT code", "known_error": "On alloys and other crystals with few anions or none in our tests, it missed measured formation enthalpies by 0.05 eV per atom and volumes by 1.5% on average. Its competing phases and elements may have used any of our builds. Put on one zero, their energies agreed within 0.13 meV per atom in nine of ten, but about one magnetic run in fifty ended in another state."}, "notes": ["A learned potential took the relaxation's first steps, and DFT finished it. No distortion of lower symmetry was looked for, except any that an order of spins or orbitals brings, so the crystal may be unstable against one.", "The values with spin–orbit coupling rest on a further run, with no atom moved. All the others leave it out. In our tests on six compounds, our DFT code and VASP differed by 0.01 eV per atom on average in the coupling's effect on the formation energy.", "The hull is built from a list of measured and predicted phases of these elements, in the same method. Most of those were relaxed by a learned potential and then loosely by DFT, which in a few left the potential's cell as it was.", "In our tests the cohesive energies of 22 transition metals missed by 0.4 eV per atom on average, and a compound carries its elements' errors in proportion.", "The states at the Fermi level are averaged over about 0.1 eV.", "A label such as La1 counts that element's sites, in the structure's order.", "The formation energy is relative to double hcp La, fcc Cu and fcc Au."], "structure": {"cell": {"a": 6.039, "b": 4.703, "c": 7.924, "beta": 109.48}, "sites": [["La", "2e", 0.2236, 0.25, 0.4332], ["La", "2e", 0.2337, 0.25, 0.9317], ["Cu", "2e", 0.6463, 0.25, 0.2896], ["Au", "2e", 0.6601, 0.25, 0.7872]], "relaxed_in": "r²SCAN", "before_relaxation": {"source": "a calculated one from the Alexandria database", "space_group": "P2_1/m", "cell": {"a": 6.11, "b": 4.718, "c": 7.97, "beta": 111.21}, "sites": [["La", "2e", 0.2184, 0.25, 0.4275], ["La", "2e", 0.2322, 0.25, 0.9276], ["Cu", "2e", 0.647, 0.25, 0.2925], ["Au", "2e", 0.6583, 0.25, 0.7881]]}}, "values": {"formation_energy_eV_per_atom": -0.517, "energy_above_hull_meV_per_atom": 18, "cohesive_energy_eV_per_atom": 4.31, "band_gap_eV": 0.0, "states_at_fermi_level_per_eV_per_atom": 0.65, "unenhanced_sommerfeld_coefficient_mJ_per_K2_per_mol_of_atoms": 1.53, "density_g_per_cm3": 8.43, "volume_Å3_per_atom": 26.52, "magnetic_order": "none", "formation_energy_with_spin_orbit_eV_per_atom": -0.536, "band_gap_with_spin_orbit_eV": 0.0, "states_at_fermi_level_with_spin_orbit_per_eV_per_atom": 0.65, "dimensions_of_bonding": 3, "is_polar": false, "nearest_neighbours_Å": {"Cu–Au": 2.93, "La–Cu": 3.09}, "neighbours": {"La1": "4 Cu (1 at 3.12, 2 at 3.13 and 1 at 3.29 Å), 3 Au (1 at 3.14 and 2 at 3.15 Å) and 8 La at 3.93 to 4.02 Å", "La2": "3 Cu (1 at 3.09 and 2 at 3.16 Å), 4 Au (3 at 3.15 and 1 at 3.27 Å) and 8 La at 3.84 to 4.09 Å", "Cu": "2 Au at 2.93 Å and 7 La at 3.09 to 3.29 Å", "Au": "2 Cu at 2.93 Å and 7 La (1 at 3.14, 5 at 3.15 and 1 at 3.27 Å)"}, "lowest_mixture_of_other_formulas": [{"formula": "La2Au", "space_group": "Pnma", "share_of_atoms": 0.375, "formation_energy_eV_per_atom": -0.632, "structure_is_from": "the Materials Project"}, {"formula": "LaCu2", "space_group": "P6/mmm", "share_of_atoms": 0.375, "formation_energy_eV_per_atom": -0.195, "structure_is_from": "the Materials Project"}, {"formula": "LaAu", "space_group": "Cmcm", "share_of_atoms": 0.25, "formation_energy_eV_per_atom": -0.9, "structure_is_from": "the Materials Project"}], "energy_above_that_mixture_meV_per_atom": 18}, "notes_on_the_results": {"notes": ["Another structure of this formula, one from OQMD in space group Pmn2_1, lies 6 meV per atom below the crystal. That structure has a formation energy of −0.523 eV per atom and 26.4 Å³ per atom, and is listed with 8 atoms in its primitive cell. On its own mesh of k-points, that structure's gap is zero in r²SCAN.", "No lower state came from starting with parallel or opposed spins."]}, "run_times": {"relaxation_and_ground_state": ["The learned potential PET-MAD, first guess at the structure, which DFT may not use (8 atoms): 14 s on 4 vCPUs (Intel Xeon).", "Our DFT code, r²SCAN single point, 9 runs (8 atoms): from 21 s (150 k-points, light settings) to 74 s (150 k-points, spin-polarised, light settings) on 4 vCPUs (Intel Xeon), summing to 6.4 min.", "Our DFT code, r²SCAN single point, 3 runs: from 14 s (8 atoms, 420 k-points) to 23 s (16 atoms, 84 k-points, spin-polarised, light settings) on 16 vCPUs (Intel Xeon), summing to 56 s.", "Our DFT code, r²SCAN relaxation, 2 runs (8 atoms): 17 s (200 k-points, 5 steps) and 19 s (420 k-points, 4 steps) on 16 vCPUs (Intel Xeon).", "Our DFT code, r²SCAN single point with band energies (8 atoms, 210 k-points, bands at 311 k-points): 19 s on 16 vCPUs (Intel Xeon).", "Our DFT code, r²SCAN single point with density of states (8 atoms, 90 k-points, 720-point k-mesh for the density of states): 10 s on 16 vCPUs (Intel Xeon).", "Our DFT code, r²SCAN+SOC single point with density of states (8 atoms, 90 k-points, 720-point k-mesh for the density of states): 54 s on 16 vCPUs (Intel Xeon).", "Together these used 73 vCPU-minutes."]}}